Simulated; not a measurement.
{"formula": "Sr2Au2Ga", "space_group": "C2/m", "property": "orbital make-up of the electronic states", "method": {"name": "r²SCAN, with Löwdin's projections of the states", "program": "our DFT code", "known_error": "In our tests on 61 crystals, our DFT code and VASP agreed within 0.05 eV on a centre and 1 point on a share nine times in ten, but another choice of orbitals often changes a share by 10 to 60% of itself, and typically moves a centre by 0.1 eV, or by 0.3 for an early metal's d and 0.7 for a metal's p."}, "notes": ["Our DFT code projects the states on free atoms' orbitals, made orthogonal by Löwdin's method, and our own script averages over energy, so counts and shares are approximate.", "A shell's centre is the mean energy of the middle 80% of its filled states, over all its element's atoms, and its marks are the means around their 10% and 90% points. Its count includes its share of the bonds, so a formally empty shell has one too.", "Energies are from the Fermi level, and states are counted down to −12 eV, or −17 for Ga 4s and Ga 4p. A shell may have gaps between its marks, so its centre is a mean and needn't be a level. Weight in a distant band can pull a mark far out, and the centre too.", "Densities of states are of both spins, and are converged to about 5%, except beside narrow peaks and in dips. Those at the Fermi level are averaged over about 0.1 eV, so beside a steep edge they take in its tail.", "The rest of the states lies in shells that aren't named, such as most elements' outer s, or in no orbital, as between the atoms. Most metals' empty p shells aren't projected on, so their neighbours' counts and shares take in part of that weight.", "The empty d shell of Sr is projected on for the shares, and not for the counts.", "The d shell of Sr is wide enough to take in part of the neighbours' states, so its weight at the Fermi level can be too high.", "These states are calculated without spin–orbit coupling, which would split Au 5d."], "values": {"filled_shells": {"Au 5d": {"electrons_per_atom": 9.8, "centre_eV": -4.76, "lower_mark_eV": -5.4, "upper_mark_eV": -4.0}, "Ga 4s": {"electrons_per_atom": 1.6, "centre_eV": -6.06, "lower_mark_eV": -8.4, "upper_mark_eV": -1.7}, "Ga 4p": {"electrons_per_atom": 2.7, "centre_eV": -2.47, "lower_mark_eV": -5.5, "upper_mark_eV": -0.2}}, "states_at_the_fermi_level_per_eV_per_atom": 0.67, "mean_states_per_eV_per_atom_in_ranges_from_the_fermi_level": {"−1.5 to 0 eV": 0.4, "−0.3 to 0 eV": 0.61, "0 to 0.3 eV": 0.63, "0 to 1.5 eV": 0.57}, "shares_at_the_fermi_level_percent": {"Sr 4d": 42, "Ga 4p": 30, "Au 5d": 5, "Ga 4s": 1, "the rest": 22}, "states_at_the_fermi_level_per_eV_per_atom_of_its_element": {"Sr 4d": 0.7, "Au 5d": 0.079, "Ga 4s": 0.047, "Ga 4p": 1.0}}, "structure": {"cell": {"a": 11.487, "b": 4.566, "c": 11.374, "beta": 117.83}, "sites": [["Sr", "4i", 0.006, 0, 0.338], ["Sr", "4i", 0.1901, 0, 0.1124], ["Au", "4i", 0.3433, 0, 0.4331], ["Au", "4i", 0.4876, 0, 0.1218], ["Ga", "4i", 0.2777, 0, 0.6392]], "relaxed_in": "r²SCAN", "starting_structure": "a calculated one from the Alexandria database"}, "ground_state": {"method": "r²SCAN", "program": "our DFT code", "energy_above_hull_meV_per_atom": 44, "magnetic_order": "none"}, "notes_on_the_results": {"notes": ["Within 1.5 eV of the Fermi level the density of states, per eV and atom and averaged over about 0.1 eV, is highest (0.67) at −0.05 eV. Within 1.5 eV of the Fermi level it is lowest (0.31) at the lower end of that range."]}, "run_times": {"this_property": ["Our DFT code, r²SCAN single point with density of states, 2 runs (10 atoms, 9×9×9 k-mesh, 16×16×16 k-mesh for the density of states): 2.1 to 2.4 min each on 16 vCPUs (AMD EPYC).", "Of these, the runs added for the analysis of the shells (methods run: r²SCAN) used 33 vCPU-minutes.", "Of these, the runs added for the analysis of the Fermi level (methods run: r²SCAN) used 38 vCPU-minutes.", "A calculation may also rest on runs that weren't added for it."]}}